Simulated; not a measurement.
{"what": "the O 1s, W 4f and Al 2p XPS lines at a defect", "defect": "interstitial O", "place": "1.3 Å from the electrode's outer plane at interface 2", "stack": "amorphous Al₂O₃ between W(110) electrodes with 6.2 more O per nm²", "series": ["XPS lines: Interstitial O, in a stack of amorphous Al₂O₃ between W(110) electrodes with 6.2 more O per nm², by its depth", "XPS lines: Interstitial O at the interface, for amorphous Al₂O₃ between electrodes, by the electrode"], "model": "The clean cell has 259 atoms and an area of 114 Å², with sides of 10.4 and 11.0 Å. It repeats the electrode and the oxide with no vacuum, so it's a shorted capacitor with two interfaces, whose outer planes of metal are 19.1 Å apart. The electrode is 5 atomic planes of bcc W(110). It has r²SCAN's lattice. The oxide has 7 O atoms beyond its formula for each interface. So thin a glass lies partly in layers along the electrodes. The learned potential PET-MAD melted the oxide and cooled it over 19 ps to its bulk's density, with springs that kept the electrode whole and the layers from mixing. r²SCAN took the lowest of 3 such stacks, tried 14 local disturbances on it (none of the last round lowered it by over 0.06 eV), and relaxed its atoms and period. It is one model, and a real interface has many structures. A barrier comes from a straight line through the oxide's inner potentials, extended towards the metal, though in a glass they can bend. ", "method": "XPS binding energies by ΔSCF in VASP 6.6.1, with plane waves to 420 eV and PAW potentials, in the meta-GGA r²SCAN, the meta-GGA LAK and the GGA PBEsol, each self-consistent. A binding energy is the total energy with one core electron taken from one atom, less the ground state's, with the atoms held. The valence electrons relax about the hole. The hole is spherical and has no spin, and the other core electrons are frozen, so there are no multiplets, spin–orbit splittings, satellites or widths. The structures were relaxed beforehand in our DFT code's r²SCAN. The runs have the one k-point (¼, ¼, 0), 0.2 eV of Gaussian smearing and no spin. The electron goes to the Fermi level, so the cell stays neutral. The hole's periodic images are removed by this study's own model of a Gaussian charge between grounded plates, with the oxide's calculated optical permittivity. The metal's electrons screen the hole, partly on its own atom, whose gain is counted in the bands within about 1 eV of the Fermi level. Holes are made only in the metal and within about 5.5 Å of it, since in so small a cell a further one and its images can pull the oxide's conduction band down to the Fermi level. The defect has the lowest form that a search found near its site, from starts that were built by rule or proposed by learned potentials. It's named as it was built, and its bonds show what it became. Only a few of the added and near atoms have a hole. Most near ones were picked for a bond to an added atom or for the largest change of their potential in our DFT code, so they aren't typical. The Fermi level sets its charge. Its own images are removed by that model too, with the static permittivity and a charge that is fitted to the far atoms' levels. The PAW files are Al_GW, O and W_sv_GW. Where mixing didn't settle, a run went on by direct minimisation, and any error from FEXCP is that first try's.", "known_errors": "Against measurements, this study's HSE06 values (r²SCAN's at metals) were off on average by 0.32 eV (28.4%) in 55 shifts of atoms at interfaces or defects (with the right sign in 50 of the 51 of 0.3 eV or more), 0.33 eV (12.1%) in 16 shifts between layers (with the right sign in 16 of the 16 of 0.3 eV or more) and 0.42 eV (42% of a typical shift of 1 eV) in 38 lines counted from another element's or from a metal's Fermi level. Our marks are 25% with nine right signs in ten for each of the first two groups, and 0.5 eV for the third. By those, the first misses. Without GeO₂'s values, whose miss led us to change Ge's PAW file, the first group was 0.29 eV (26.6%) off, and the first misses. 49 more measured values have no calculated one. A measured peak's assignment to a bonding is itself often inferred, and some were measured on another shell, as Ga's and Ge's 3d. Of the shifts in the first two groups, O's 12 were 0.50 eV (32.1%) off; W's 3 were 0.08 eV (22%) off, too small. As a test of the frozen core, HSE06's shifts between gas molecules were set against all-electron ΔSCF in PySCF: O 1s was, on average over 15 shifts, 0.02 eV (1%) off; W 4f was, in one shift, 0.20 eV (5%) too large; Al 2p was, on average over 2 shifts, 0.15 eV (12%) off. The oxide's binding energies include this model's interface dipole, and are probably too high: against 18 measurements, such stacks' barriers for electrons in our DFT code's HSE06 were 0.8 eV off on average (25%) with oxidised interfaces and 1.3 eV (42%) with stoichiometric ones, mostly too low. In r²SCAN, in two stacks on Ru, a 4 × 4 mesh of k-points lowered the metal's line by 0.12 to 0.13 eV, which can be most of a metal atom's shift, and six of the oxide's by up to 0.06 eV (6% of a shift of 1 eV). In four stacks, twice the area moved eight of the oxide's lines by −0.07 to +0.12 eV. It raised most those whose hole draws part of an electron into the oxide, as happens where the barrier is low. ", "conventions": "A shift is positive where the binding energy is higher, and counts from a layer's mean line in the clean stack: O 1s and Al 2p from that of the amorphous Al₂O₃ and W 4f from that of the electrode. A mean line is that of the layer's regular inner atoms, with their mean initial state and the mean screening of up to three of them. In the oxide they are those 3 to 5.5 Å from the metal, which screens them more than it would a thick film, and so unevenly that this zero is uncertain by a few tenths of an eV. A shift's initial-state part is that of the core's Kohn–Sham level in the ground state, and its final-state part is the rest, which comes from how the hole is screened. Each binding energy is calculated as a difference from the same line in a gas, and put on an absolute scale by the measured O 1s at 539.9 eV in H₂O (as given in Huang, J. Chem. Theory Comput., 20, 7990, 2024), W 4f₇/₂ at 37.92 eV in W(CO)₆ (as given in Chen, Lawrence Berkeley Laboratory preprint LBL-11443, 1980) and Al 2p at 79.33 eV in Al(C₅H₇O₂)₃ (as given in Schaaf, Lawrence Berkeley Laboratory preprint LBL-4176, 1975, on an old scale that is probably about 0.2 eV low). A shift uses no measured value. Bader charges are our DFT code's, in r²SCAN, without the hole. Atoms keep their numbers in the clean stack. A depth counts from the plane that divides two layers, which an interface's own atoms can lie on either side of. Added atoms follow the last. A change is an atom's binding energy with the defect, less its own in the clean stack. Places in Å count from the defect's centre, with z across the layers.", "mean_lines_of_the_clean_stack": [{"line": "W 4f", "layer": "electrode", "inner_atoms": 16, "of_which_a_hole_counts_in_the_mean": 1, "shift_eV": "the zero", "W 4f₇/₂ binding energy from the Fermi level, eV": {"r²SCAN": 31.12, "LAK": 31.19, "PBEsol": 31.16}, "standard_deviation_of_their_initial_state_shifts_in_PBEsol_eV": 0.02}, {"line": "Al 2p", "layer": "amorphous Al₂O₃", "inner_atoms": 24, "of_which_a_hole_counts_in_the_mean": 3, "shift_eV": "the zero", "Al 2p binding energy from the Fermi level, eV": {"r²SCAN": 75.48, "LAK": 75.54, "PBEsol": 75.42}, "standard_deviation_of_their_initial_state_shifts_in_PBEsol_eV": 0.29, "part of the line that is screening by the other layers, in the continuum model, eV": -0.61}, {"line": "O 1s", "layer": "amorphous Al₂O₃", "inner_atoms": 35, "of_which_a_hole_counts_in_the_mean": 3, "shift_eV": "the zero", "O 1s binding energy from the Fermi level, eV": {"r²SCAN": 532.08, "LAK": 532.12, "PBEsol": 532.11}, "standard_deviation_of_their_initial_state_shifts_in_PBEsol_eV": 0.33, "part of the line that is screening by the other layers, in the continuum model, eV": -0.52}], "the_same_atoms_in_the_clean_stack": [{"atom": "W2", "place": "in the electrode's outer plane at interface 2", "bonds_angstrom": {"O206": 2.083, "W1": 2.578, "W18": 2.623, "W5": 2.667, "W21": 2.689, "W3": 2.8, "W20": 3.019, "W12": 3.13, "W6": 3.17, "W31": 3.213}, "bader_charge": 0.12, "W 4f shift, eV": {"r²SCAN": -0.2, "LAK": -0.22, "PBEsol": -0.19}, "parts_of_PBEsol's_shift_eV": {"initial_state": -0.13, "final_state": -0.06}, "W 4f₇/₂ binding energy from the Fermi level, eV": {"r²SCAN": 30.91, "LAK": 30.97, "PBEsol": 30.97}}, {"atom": "Al136", "place": "2.7 Å into the amorphous Al₂O₃ from the electrode's outer plane at interface 2", "bonds_angstrom": {"O171": 1.878, "O245": 1.902, "O183": 1.903, "O256": 1.907, "O206": 1.949}, "bader_charge": 2.55, "Al 2p shift, eV": {"r²SCAN": -0.41, "LAK": -0.44, "PBEsol": -0.37}, "parts_of_PBEsol's_shift_eV": {"initial_state": 0.17, "final_state": -0.54}, "Al 2p binding energy from the Fermi level, eV": {"r²SCAN": 75.07, "LAK": 75.1, "PBEsol": 75.05}, "its_gain_of_electrons_with_the_hole_in_r²SCAN": 0.09}, {"atom": "O245", "place": "3.3 Å into the amorphous Al₂O₃ from the electrode's outer plane at interface 2", "bonds_angstrom": {"Al104": 1.78, "Al170": 1.85, "Al136": 1.902}, "bond_angles_degrees": [116, 120, 121], "bader_charge": -1.72, "O 1s shift, eV": {"r²SCAN": -0.24, "LAK": -0.25, "PBEsol": -0.24}, "parts_of_PBEsol's_shift_eV": {"initial_state": 0.02, "final_state": -0.26}, "O 1s binding energy from the Fermi level, eV": {"r²SCAN": 531.83, "LAK": 531.87, "PBEsol": 531.87}, "its_gain_of_electrons_with_the_hole_in_r²SCAN": 0.0}], "with_the_defect": [{"place": "1.3 Å outside the electrode's outer plane at interface 2", "new_bonds_angstrom": {"W1–O260": 2.02, "W2–O260": 2.02, "W12–O260": 2.36, "Al104–O206": 1.96, "Al136–O260": 1.82}, "broken_bonds_angstrom": {"Al136–O206": 2.6}, "atoms_with_a_hole": [{"atom": "O260", "which": "added", "place": "1.3 Å outside the electrode's outer plane at interface 2", "bonds_angstrom": {"Al136": 1.823, "W2": 2.017, "W1": 2.019, "W12": 2.362}, "bader_charge": -1.36, "O 1s shift, eV": {"r²SCAN": -0.8, "LAK": -0.92, "PBEsol": -0.59}, "parts_of_PBEsol's_shift_eV": {"initial_state": 0.95, "final_state": -1.54}, "O 1s binding energy from the Fermi level, eV": {"r²SCAN": 531.28, "LAK": 531.2, "PBEsol": 531.52}}, {"atom": "W2", "which": "bonded to the added O", "place": "in the electrode's outer plane at interface 2", "bonds_angstrom": {"O260": 2.017, "O206": 2.096, "W5": 2.668, "W18": 2.673, "W21": 2.701, "W13": 2.88, "W6": 3.067, "W20": 3.094, "W31": 3.197}, "bader_charge": 0.6, "W 4f shift, eV": {"r²SCAN": 0.38, "LAK": 0.38, "PBEsol": 0.34}, "parts_of_PBEsol's_shift_eV": {"initial_state": 0.41, "final_state": -0.07}, "W 4f₇/₂ binding energy from the Fermi level, eV": {"r²SCAN": 31.49, "LAK": 31.57, "PBEsol": 31.5}, "change_eV": {"r²SCAN": 0.58, "LAK": 0.6, "PBEsol": 0.52}, "parts_of_PBEsol's_change_eV": {"initial_state": 0.55, "final_state": -0.03}}, {"atom": "Al136", "which": "bonded to the added O", "place": "3.0 Å into the amorphous Al₂O₃ from the electrode's outer plane at interface 2", "bonds_angstrom": {"O183": 1.814, "O260": 1.823, "O171": 1.847, "O245": 1.877, "O256": 1.951}, "bader_charge": 2.6, "Al 2p shift, eV": {"r²SCAN": -0.02, "LAK": -0.01, "PBEsol": 0.0}, "parts_of_PBEsol's_shift_eV": {"initial_state": 0.05, "final_state": -0.05}, "Al 2p binding energy from the Fermi level, eV": {"r²SCAN": 75.46, "LAK": 75.54, "PBEsol": 75.42}, "its_gain_of_electrons_with_the_hole_in_r²SCAN": 0.0, "change_eV": {"r²SCAN": 0.39, "LAK": 0.43, "PBEsol": 0.37}, "parts_of_PBEsol's_change_eV": {"initial_state": -0.13, "final_state": 0.5}}, {"atom": "O245", "which": "2.8 Å from the defect's centre", "place": "3.3 Å into the amorphous Al₂O₃ from the electrode's outer plane at interface 2", "bonds_angstrom": {"Al170": 1.821, "Al104": 1.838, "Al136": 1.877}, "bond_angles_degrees": [113, 119, 126], "bader_charge": -1.71, "O 1s shift, eV": {"r²SCAN": -0.43, "LAK": -0.42, "PBEsol": -0.41}, "parts_of_PBEsol's_shift_eV": {"initial_state": -0.25, "final_state": -0.16}, "O 1s binding energy from the Fermi level, eV": {"r²SCAN": 531.64, "LAK": 531.69, "PBEsol": 531.7}, "its_gain_of_electrons_with_the_hole_in_r²SCAN": 0.0, "change_eV": {"r²SCAN": -0.19, "LAK": -0.17, "PBEsol": -0.17}, "parts_of_PBEsol's_change_eV": {"initial_state": -0.27, "final_state": 0.1}}], "near_atoms_angstrom": {"O260": [0.0, 0.0, 0.0], "Al136": [-0.48, 0.57, -1.66], "W2": [-1.46, -0.31, 1.35], "W1": [1.2, -1.08, 1.2], "O256": [0.52, 2.07, -0.92], "W12": [0.92, 1.84, 1.16], "O206": [-2.58, 0.64, -0.14], "O183": [1.01, -0.02, -2.52], "O245": [-1.76, -0.75, -2.05], "O211": [1.44, -2.39, -0.5], "O154": [2.93, -0.3, -0.02], "Al148": [2.63, -0.23, -1.8], "W13": [-1.84, 2.55, 1.36], "O171": [-1.24, 1.95, -2.62], "W5": [-1.29, -2.97, 1.34], "W18": [-0.25, 0.79, 3.47], "Al188": [2.08, 2.87, -1.37]}, "PBEsol's initial-state changes of the near atoms' lines, with no hole, eV": {"Al136 2p": -0.13, "W2 4f": 0.55, "W1 4f": 0.24, "O256 1s": -0.15, "W12 4f": 0.28, "O206 1s": -0.09, "O183 1s": 0.07, "O245 1s": -0.27, "O211 1s": -0.1, "O154 1s": -0.02, "Al148 2p": -0.05, "W13 4f": -0.06, "O171 1s": 0.16, "W5 4f": -0.03, "W18 4f": 0.06, "Al188 2p": -0.02}}], "agreement_of_the_functionals_on_the_changes": {"margin": 0.1, "all methods": {"on_each_atom's_sign": {"agree": 3, "disagree": 0}, "on_each_pair's_order": {"agree": 3, "disagree": 0}}, "LAK against r²SCAN": {"on_each_atom's_sign": {"agree": 3, "disagree": 0}, "on_each_pair's_order": {"agree": 3, "disagree": 0}, "mean_difference": 0.0267, "mean_absolute_difference_as_percent_of_the_mean_size": 6.9, "mean_absolute_difference_in_changes_between_atoms_as_percent_of_their_mean_size": 2.6}, "PBEsol against r²SCAN": {"on_each_atom's_sign": {"agree": 3, "disagree": 0}, "on_each_pair's_order": {"agree": 3, "disagree": 0}, "mean_difference": -0.02, "mean_absolute_difference_as_percent_of_the_mean_size": 8.6, "mean_absolute_difference_in_changes_between_atoms_as_percent_of_their_mean_size": 10.4}}, "median minutes for one hole on 32 CPUs, with each functional starting from the last one's orbitals": {"PBEsol": 10.8, "r²SCAN": 6.3, "LAK": 9.5}, "run_times": ["single points of the ground state in VASP, in PBEsol, then r²SCAN, then LAK, 2 runs (259 to 260 atoms): 1,226 to 1,921 s each on 32 vCPUs (AMD EPYC, Intel Xeon).", "single points with a core hole in VASP, in PBEsol, then r²SCAN, then LAK, 14 runs (259 to 260 atoms): 983 to 3,110 s each on 32 vCPUs (AMD EPYC, Intel Xeon)."]}